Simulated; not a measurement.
{"formula": "Y2AgBiO6", "space_group": "R3", "property": "band gap", "method": {"name": "HSE06, without phonons or spin–orbit coupling, but for the values that name the coupling", "program": "dft", "known_error": "In our tests on 80 compounds of Cu or Ag, HSE06 missed the measured gap by 0.35 eV on average, and was usually too narrow."}, "notes": ["The change that spin–orbit coupling makes to the gap is from HSE06 made self-consistent with it.", "Coordinates of k are in the reciprocal axes of the conventional cell."], "structure": {"cell": {"a": 5.77, "c": 15.397}, "sites": [["Ag", "3a", 0, 0, 0], ["Y", "3a", 0, 0, 0.2387], ["Y", "3a", 0, 0, 0.7481], ["Bi", "3a", 0, 0, 0.5428], ["O", "9b", 0.0186, 0.3372, 0.1476], ["O", "9b", 0.076, 0.7011, 0.3039]], "relaxed_in": "r²SCAN", "starting_structure": "a calculated one from the Alexandria database"}, "values": {"band_gap_eV": 2.08, "gap_type": "indirect", "valence_top_at": "zone-boundary point k = (0.5, 0, 0.5)", "conduction_bottom_at": "Γ", "least_direct_gap_eV": 2.19, "least_direct_gap_at": "Γ", "band_gap_with_spin_orbit_eV": 2.08, "least_direct_gap_with_spin_orbit_eV": 2.12}, "ground_state": {"method": "r²SCAN", "program": "dft", "energy_above_hull_meV_per_atom": 82, "band_gap_eV": 1.05, "band_gap_with_spin_orbit_eV": 1.03, "magnetic_order": "none"}, "run_times": {"this_property": ["HSE06 single point with band energies, 2 runs (10 atoms): 10 s (3×3×3 k-mesh, bands at 1 k-point) and 28 s (100 k-points, bands at 3 k-points) on 16 vCPUs (AMD EPYC).", "HSE06+SOC single point with band energies (10 atoms, 3×3×3 k-mesh, bands at 1 k-point): 57 s on 16 vCPUs (AMD EPYC).", "Together these used 25 vCPU-minutes."]}}